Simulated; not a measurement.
{"formula": "Ag2SO3", "space_group": "P2_1/c", "property": "point defect", "of": {"defect": "Cd on Ag's site", "site": ["Ag", "4e", 0.3652, 0.1129, 0.5641]}, "method": {"name": "HSE06 supercell at one k-point, with the atoms held where r²SCAN left them after a search in PBEsol, and corrected for its size", "program": "VASP 6.6.1, with our DFT code for the band gap and the permittivities, and pydefect 0.10.1 for the correction"}, "notes": ["Charges from +1 to −1 were calculated, in a supercell of 96 atoms whose images lie 12.2 Å apart. There, at one mean-value k-point, away from Γ, VASP relaxed twelve defect structures with PBEsol, and then, with r²SCAN, the best at each charge that the defect held. A relaxation stops, often at its first step in the second functional, once it is predicted to gain under 4 meV more in the first or 8 meV in the second, and that gain is counted. One that runs out of steps may have up to 50 meV left. The size correction (after Kumagai and Oba) uses a static permittivity of 8.4 to 11.1 by axis. Of two sites it is on the one that is lowest at a charge of +1, by 0.07 eV in PBEsol. Its other charges were started only there, and on another site its levels may differ.", "Only the nearest neighbours are listed, so longer bonds may be left out.", "The remaining notes are on the crystal's structure and ground state.", "r²SCAN puts Cu's and Ag's filled d levels too high, so such a compound's gap is typically 0.8 to 1.5 eV too narrow, and can close."], "caution": "Some of these results are doubtful; see the notes after them.", "values": {"host_band_gap_eV": 3.51, "stable_charges": [1, 0, -1], "transition_levels": [{"charges": "+1/0", "above_valence_band_eV": 2.37, "below_conduction_band_eV": 1.14}, {"charges": "0/-1", "above_valence_band_eV": 2.4, "below_conduction_band_eV": 1.11}]}, "structure": {"cell": {"a": 4.603, "b": 8.01, "c": 10.276, "beta": 111.88}, "sites": [["Ag", "4e", 0.069, 0.0217, 0.2027], ["Ag", "4e", 0.3652, 0.1129, 0.5641], ["S", "4e", 0.313, 0.7076, 0.6201], ["O", "4e", 0.1644, 0.6238, 0.1281], ["O", "4e", 0.3086, 0.6944, 0.4721], ["O", "4e", 0.3462, 0.2196, 0.784]], "relaxed_in": "r²SCAN", "starting_structure": "a measured one from the Crystallography Open Database"}, "ground_state": {"method": "r²SCAN", "program": "our DFT code", "energy_above_hull_meV_per_atom": 97, "magnetic_order": "none"}, "notes_on_the_results": {"notes": ["VASP then ran HSE06 on three of the defect's structures and on the perfect cell, with the atoms held. Those are the states that were stable in r²SCAN or might become so, and the hybrid hasn't tested any other charge. The valence-band top is the perfect cell's highest level, moved by r²SCAN's step from its k-point to the true top, and the gap of 3.5 eV is HSE06's by our DFT code.", "As the Fermi level rises through the gap, the defect's charge goes from +1 to 0, then −1. (+1/0) lies 2.37 eV above the valence-band top and 1.14 eV below the conduction-band bottom. (0/−1) lies 2.40 eV above the valence-band top and 1.11 eV below the conduction-band bottom.", "Counting from the valence-band top, the study from r²SCAN's energies, in the same gap, has (+1/0) at 2.31 eV; (0/−1) at 2.36 eV.", "At a charge of +1, it has 4 O at 2.24 to 2.27 Å, where Ag had 4 O at 2.28 to 2.50 Å. At a charge of 0, with one unpaired electron and 41% of the atoms' spin on one Cd and one Ag, it has 4 O at 2.33 to 2.47 Å and 1 Ag at 2.64 Å, where Ag had 4 O at 2.28 to 2.50 Å and 1 Ag at 2.79 Å. At a charge of −1, it has 4 O at 2.37 to 2.66 Å and 2 Ag at 2.64 to 2.82 Å, where Ag had 4 O at 2.28 to 2.50 Å and 2 Ag at 2.79 to 3.01 Å.", "The charge 0 is stable by only 0.01 eV, which is within this method's error, so it may not be stable at all. HSE06 often makes so wide a gap too narrow, by a few tenths of an eV or, in the widest, by over 2 eV, so levels may lie further from one edge or both than is given, and one just inside the true gap may be missed."], "on_the_method": {"known_error": "Twenty donors' levels were 0.13 eV from measured ones on average, but the eight deeper than 0.1 eV were 0.3 off and the worst 1.2."}}, "run_times": {"this_property": ["Our DFT code, r²SCAN single point (24 atoms, 36 k-points): 14 s on 4 vCPUs (AMD EPYC).", "Our DFT code, HSE06 single point with band energies (24 atoms, 45 k-points, bands at 3 k-points): 5.0 min on 16 vCPUs (AMD EPYC).", "Our DFT code, r²SCAN single point with band energies (24 atoms, 64 k-points, bands at 4 k-points): 10 s on 16 vCPUs (AMD EPYC).", "Our DFT code, r²SCAN DFPT Γ-point phonons, permittivity and Born charges with their ground state (24 atoms, 54 k-points, further k-points of its own for the field's response): 6 s on one H100 GPU.", "pydefect, finite-size charge corrections, 13 runs: 2 to 4 s each on 4 vCPUs, summing to 31 s.", "Its runs, timed or not, include those on the perfect crystal, and the semilocal search for the defect's structures."]}}